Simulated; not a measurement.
{"material": "YPt₃ on InP(001)", "family": "metallic compounds on III–V and II–VI semiconductors", "design": {"semiconductor": "InP", "face": "(001)", "contact": "YPt3"}, "name": "YPt₃ on InP(001)", "semiconductor": "InP", "semiconductor_face": "(001)", "contact": "YPt3", "contact_structure": "relaxed from COD 1537937", "contact_space_group": "Pm-3m", "spin": "none, so any magnetic order is left out", "terminating_element": null, "segregated_element": null, "method": "Periodic cells of alternating semiconductor and contact, each with two interfaces and its own orientation of the contact, which takes the strain. The learned potential PET-MAD chose each cell's endings and arrangement. Our DFT code then relaxed all but the semiconductor's middle in r²SCAN (PAW, 480 eV). A barrier joins r²SCAN's Fermi level to the bulk's HSE06 band edges through the electrostatic potential in that middle, with spin–orbit coupling in the valence edge. It and the interface energy are means of the cell's two interfaces. The interface energy is against the bulk semiconductor and the strained contact, whose strain energy is the learned potential's, at the chemical potentials given, which are in the middle of any range that is left free, and against the pure element for any added atoms. That with no reservoir has each cell at the potentials that favour it least, of those that the two crystals allow. A relaxation has settled once its forces are under 0.12 eV/Å and the next step promises under 0.03 eV, or once they are under 0.35 eV/Å and two steps have gained under 0.03 eV.", "check_against_measurements": {"summary": "This method failed its comparison with measurements on such contacts. Against 47 published barriers of cleanly laid contacts on III–V crystals, nearly all pure metals and two on an antimony-covered face, it was 0.30 eV off (root mean square), and 0.19 eV too low on average. The difference between two contacts on one crystal was 0.22 eV off, which is worse than the 0.17 eV of predicting none, though the difference between two semiconductors under one metal did beat that. These compounds, the ordered alloys and interface energies are unchecked. So these values are this method's, and aren't known to be a real contact's.", "properties": {}}, "notes": ["every interface is clean and at 0 K; the search lets the outer 3 to 4 Å of each crystal mix, which for a reactive metal can take up most or all of the contact, as that may be only 11 Å thick", "the search is short and can miss the lowest arrangement, and the barriers have no image lowering or band bending", "the k-mesh is shifted to leave out the zone's centre, so states at a band's very edge aren't sampled; a negative barrier means that the Fermi level lies in the band, and its size is rough", "VASP supplied the band edges' small steps from the k-mesh to the true extrema, and the spin–orbit shift"], "caution": "Some of these results are doubtful; see the notes after them.", "electron_barrier_eV": 0.29, "hole_barrier_eV": 1.04, "hse06_band_gap_eV": 1.34, "interface_energy_J_per_m2": -0.11, "interface_energy_with_no_reservoir_J_per_m2": 0.19, "values_are": "means over the cells", "cells_without_a_result": 0, "barrier_standard_error_eV": 0.1, "barrier_standard_error_is": "from the 0.14 eV by which such a contact's cells usually scatter", "chemical_potentials_against_the_elements_eV": {"In": -0.38, "P": -0.38, "Y": -2.14, "Pt": -0.71}, "cells": [{"contact_face": "(100)", "contact_strains_percent": [1.9, 1.9], "area_angstrom2": 69.7, "formula": "In32P36Pt42Y14", "electron_barrier_eV": 0.28, "hole_barrier_eV": 1.06, "interface_energy_J_per_m2": -0.3, "rough_electron_barriers_at_the_semiconductors_upper_and_lower_faces_from_the_field_in_its_middle_eV": [0.21, 0.35], "k_mesh": [4, 4, 1], "largest_force_eV_per_angstrom": 0.118, "relaxation_settled": true, "thickest_mixed_layer_angstrom": 2.9, "contact_atoms": 56, "contact_atoms_over_3.6_angstrom_from_the_semiconductors": 24, "structure_from_the_learned_potential": {"lattice_angstrom": [[8.349, 0.0, 0.0], [0.0, 8.349, 0.0], [1.692, 1.509, 38.762]], "species": ["Pt", "Pt", "Pt", "Pt", "Y", "Y", "Y", "Y", "P", "P", "P", "P", "Y", "Pt", "Pt", "Pt", "Pt", "Pt", "Pt", "In", "In", "In", "In", "P", "P", "P", "P", "In", "In", "In", "In", "P", "P", "P", "P", "In", "In", "In", "In", "P", "P", "P", "P", "In", "In", "In", "In", "P", "P", "P", "P", "In", "In", "In", "In", "P", "P", "P", "P", "In", "In", "In", "In", "P", "P", "P", "P", "In", "In", "In", "In", "P", "P", "P", "P", "In", "In", "In", "Y", "In", "Pt", "Pt", "Pt", "Pt", "Pt", "Pt", "Pt", "Pt", "P", "P", "P", "P", "Y", "Y", "Y", "Y", "Pt", "Pt", "Pt", "Pt", "Pt", "Pt", "Pt", "Pt", "Pt", "Pt", "Pt", "Pt", "Pt", "Pt", "Pt", "Pt", "Y", "Y", "Y", "Y", "Pt", "Pt", "Pt", "Pt", "Pt", "Pt", "Pt", "Pt"], "cartesian_positions_angstrom": [[0.04, 4.163, -15.536], [4.134, 4.162, -15.55], [8.273, -0.011, -15.005], [4.25, -0.01, -15.003], [6.261, 6.094, -15.037], [6.263, 2.232, -15.04], [2.088, 2.101, -14.876], [2.088, 6.226, -14.88], [0.016, 4.167, -13.346], [4.154, 4.165, -13.357], [0.799, 8.343, -12.841], [3.37, 8.342, -12.839], [6.261, 8.342, -12.309], [6.258, 4.163, -12.414], [2.087, 4.171, -12.368], [8.321, 2.084, -12.246], [4.201, 2.083, -12.247], [8.321, 6.254, -12.247], [4.198, 6.253, -12.253], [2.088, 2.118, -10.457], [2.088, 6.22, -10.458], [6.256, 6.017, -10.31], [6.259, 2.318, -10.303], [6.266, 8.341, -9.022], [2.089, 8.343, -8.981], [2.088, 4.17, -8.834], [6.262, 4.17, -8.603], [4.093, 4.174, -7.279], [4.176, 8.349, -7.488], [0.081, 4.174, -7.279], [0.004, 8.348, -7.487], [4.172, 6.31, -5.909], [4.172, 2.037, -5.909], [0.004, 6.31, -5.909], [0.004, 2.037, -5.909], [6.262, 2.087, -4.428], [6.262, 6.262, -4.428], [2.087, 2.087, -4.428], [2.087, 6.262, -4.428], [6.262, 4.174, -2.952], [6.262, 0.0, -2.952], [2.087, 4.174, -2.952], [2.087, 0.0, -2.952], [0.0, 8.349, -1.476], [0.0, 4.174, -1.476], [4.174, 8.349, -1.476], [4.174, 4.174, -1.476], [0.0, 2.087, 0.0], [0.0, 6.262, 0.0], [4.174, 2.087, 0.0], [4.174, 6.262, 0.0], [2.087, 6.262, 1.476], [2.087, 2.087, 1.476], [6.262, 6.262, 1.476], [6.262, 2.087, 1.476], [2.087, 0.0, 2.952], [2.087, 4.174, 2.952], [6.262, 0.0, 2.952], [6.262, 4.174, 2.952], [4.174, 4.174, 4.428], [4.174, 8.349, 4.428], [0.0, 4.174, 4.428], [0.0, 0.0, 4.428], [4.21, 6.258, 5.915], [4.173, 2.079, 5.944], [-0.024, 6.268, 5.911], [0.022, 2.087, 5.885], [6.314, 2.041, 7.36], [6.268, 6.265, 7.455], [2.063, 2.1, 7.404], [2.095, 6.328, 7.317], [6.274, 4.105, 8.82], [1.841, 0.012, 8.906], [6.179, 8.355, 8.938], [1.985, 4.244, 8.909], [4.014, 0.726, 10.152], [4.217, 3.752, 10.292], [8.072, 3.786, 10.61], [2.087, 6.35, 10.759], [7.394, 8.049, 11.176], [3.914, 2.228, 12.487], [8.05, 5.76, 12.549], [4.793, 7.922, 12.565], [1.621, 3.807, 12.637], [8.036, 1.875, 12.641], [3.908, 5.287, 12.685], [6.183, 3.805, 12.728], [1.221, 7.99, 12.961], [5.952, 6.107, 13.45], [5.903, 1.466, 13.464], [1.96, 1.688, 13.556], [1.874, 5.895, 13.674], [7.97, 3.621, 15.28], [3.785, 3.553, 15.341], [3.76, 7.782, 15.368], [7.93, 7.743, 15.418], [5.854, 5.703, 15.686], [5.896, 1.495, 15.711], [1.692, 1.514, 15.772], [1.707, 5.664, 15.861], [3.813, 1.502, 17.549], [3.827, 5.671, 17.586], [7.953, 1.52, 17.549], [7.92, 5.659, 17.572], [5.857, 7.765, 17.567], [5.88, 3.602, 17.505], [1.684, 7.794, 17.594], [1.687, 3.565, 17.589], [5.875, 1.502, 19.606], [5.871, 5.676, 19.595], [1.691, 1.504, 19.629], [1.692, 5.672, 19.569], [3.782, 7.803, 19.598], [3.795, 3.545, 19.585], [7.948, 7.808, 19.598], [7.944, 3.542, 19.607], [3.78, 1.501, 21.788], [3.771, 5.672, 21.506], [7.956, 1.499, 21.793], [7.962, 5.68, 21.505], [5.847, 7.888, 21.663], [5.846, 3.46, 21.658], [1.711, 7.878, 21.659], [1.717, 3.469, 21.657]]}, "structure_relaxed_in_r2scan": {"lattice_angstrom": [[8.349, 0.0, 0.0], [0.0, 8.349, 0.0], [1.691, 1.511, 38.685]], "species": ["Pt", "Pt", "Pt", "Pt", "Y", "Y", "Y", "Y", "P", "P", "P", "P", "Y", "Pt", "Pt", "Pt", "Pt", "Pt", "Pt", "In", "In", "In", "In", "P", "P", "P", "P", "In", "In", "In", "In", "P", "P", "P", "P", "In", "In", "In", "In", "P", "P", "P", "P", "In", "In", "In", "In", "P", "P", "P", "P", "In", "In", "In", "In", "P", "P", "P", "P", "In", "In", "In", "In", "P", "P", "P", "P", "In", "In", "In", "In", "P", "P", "P", "P", "In", "In", "In", "Y", "In", "Pt", "Pt", "Pt", "Pt", "Pt", "Pt", "Pt", "Pt", "P", "P", "P", "P", "Y", "Y", "Y", "Y", "Pt", "Pt", "Pt", "Pt", "Pt", "Pt", "Pt", "Pt", "Pt", "Pt", "Pt", "Pt", "Pt", "Pt", "Pt", "Pt", "Y", "Y", "Y", "Y", "Pt", "Pt", "Pt", "Pt", "Pt", "Pt", "Pt", "Pt"], "cartesian_positions_angstrom": [[0.025, 4.165, -15.469], [4.151, 4.166, -15.475], [8.272, -0.009, -14.907], [4.257, -0.006, -14.898], [6.26, 6.131, -15.048], [6.26, 2.203, -15.05], [2.09, 2.104, -14.916], [2.086, 6.227, -14.918], [0.02, 4.168, -13.288], [4.154, 4.165, -13.292], [0.858, 8.34, -12.771], [3.314, 8.342, -12.763], [6.26, 8.341, -12.366], [6.261, 4.172, -12.366], [2.087, 4.168, -12.375], [8.333, 2.066, -12.269], [4.185, 2.067, -12.263], [8.333, 6.268, -12.265], [4.188, 6.266, -12.269], [2.084, 2.147, -10.456], [2.086, 6.194, -10.458], [6.263, 6.036, -10.33], [6.258, 2.304, -10.333], [6.262, 8.346, -9.034], [2.086, 8.345, -9.009], [2.088, 4.171, -8.818], [6.26, 4.17, -8.634], [4.106, 4.173, -7.287], [4.167, 8.348, -7.505], [0.068, 4.173, -7.289], [0.008, 8.348, -7.504], [4.172, 6.313, -5.912], [4.172, 2.034, -5.911], [0.002, 6.312, -5.912], [0.002, 2.035, -5.912], [6.262, 2.087, -4.428], [6.262, 6.262, -4.428], [2.087, 2.087, -4.428], [2.087, 6.262, -4.428], [6.262, 4.174, -2.952], [6.262, 0.0, -2.952], [2.087, 4.174, -2.952], [2.087, 0.0, -2.952], [0.0, 8.349, -1.476], [0.0, 4.174, -1.476], [4.174, 8.349, -1.476], [4.174, 4.174, -1.476], [0.0, 2.087, 0.0], [0.0, 6.262, 0.0], [4.174, 2.087, 0.0], [4.174, 6.262, 0.0], [2.087, 6.262, 1.476], [2.087, 2.087, 1.476], [6.262, 6.262, 1.476], [6.262, 2.087, 1.476], [2.087, 0.0, 2.952], [2.087, 4.174, 2.952], [6.262, 0.0, 2.952], [6.262, 4.174, 2.952], [4.174, 4.174, 4.428], [4.174, 8.349, 4.428], [0.0, 4.174, 4.428], [0.0, 0.0, 4.428], [4.218, 6.259, 5.915], [4.182, 2.079, 5.939], [-0.015, 6.267, 5.908], [0.025, 2.088, 5.891], [6.318, 2.04, 7.388], [6.281, 6.266, 7.458], [2.073, 2.099, 7.413], [2.105, 6.317, 7.333], [6.302, 4.118, 8.847], [1.842, 0.014, 8.909], [6.199, 8.34, 8.951], [2.033, 4.225, 8.932], [4.018, 0.686, 10.171], [4.268, 3.802, 10.388], [8.111, 3.782, 10.618], [2.05, 6.347, 10.769], [7.417, 8.074, 11.212], [3.864, 2.144, 12.448], [8.046, 5.716, 12.56], [4.901, 7.941, 12.595], [1.698, 3.814, 12.603], [8.033, 1.925, 12.637], [3.869, 5.395, 12.683], [6.13, 3.808, 12.699], [1.201, 8.003, 12.954], [5.956, 6.077, 13.442], [5.901, 1.536, 13.456], [1.922, 1.694, 13.529], [1.832, 5.919, 13.668], [7.947, 3.618, 15.368], [3.777, 3.54, 15.351], [3.747, 7.791, 15.368], [7.909, 7.766, 15.44], [5.845, 5.698, 15.661], [5.87, 1.504, 15.692], [1.676, 1.506, 15.736], [1.694, 5.669, 15.839], [3.792, 1.505, 17.523], [3.812, 5.672, 17.562], [7.936, 1.522, 17.536], [7.907, 5.669, 17.561], [5.847, 7.763, 17.553], [5.865, 3.604, 17.518], [1.679, 7.787, 17.573], [1.684, 3.568, 17.566], [5.863, 1.504, 19.585], [5.866, 5.67, 19.612], [1.69, 1.501, 19.592], [1.69, 5.674, 19.58], [3.779, 7.795, 19.576], [3.784, 3.557, 19.57], [7.941, 7.814, 19.575], [7.946, 3.546, 19.581], [3.774, 1.501, 21.734], [3.773, 5.672, 21.518], [7.951, 1.502, 21.768], [7.961, 5.682, 21.5], [5.839, 7.893, 21.65], [5.84, 3.46, 21.65], [1.708, 7.885, 21.64], [1.715, 3.464, 21.646]]}}, {"contact_face": "(100)", "contact_strains_percent": [1.9, 1.9], "area_angstrom2": 87.1, "formula": "In40P45Pt47Y17", "electron_barrier_eV": 0.3, "hole_barrier_eV": 1.03, "interface_energy_J_per_m2": 0.07, "k_mesh": [4, 4, 1], "largest_force_eV_per_angstrom": 0.049, "relaxation_settled": true, "thickest_mixed_layer_angstrom": 2.3, "contact_atoms": 64, "contact_atoms_over_3.6_angstrom_from_the_semiconductors": 31, "structure_from_the_learned_potential": {"lattice_angstrom": [[4.174, 8.349, 0.0], [-8.349, 4.174, 0.0], [-2.889, 2.742, 37.817]], "species": ["Pt", "Pt", "Pt", "Pt", "Pt", "Y", "Y", "Y", "Y", "Y", "P", "P", "P", "P", "P", "Pt", "Pt", "Pt", "Pt", "In", "In", "Y", "In", "In", "In", "P", "P", "P", "P", "P", "In", "In", "In", "In", "In", "P", "P", "P", "P", "P", "In", "In", "In", "In", "In", "P", "P", "P", "P", "P", "In", "In", "In", "In", "In", "P", "P", "P", "P", "P", "In", "In", "In", "In", "In", "P", "P", "P", "P", "P", "In", "In", "In", "In", "In", "P", "P", "P", "P", "P", "In", "In", "In", "In", "In", "P", "P", "P", "P", "P", "In", "In", "In", "In", "In", "Y", "P", "Pt", "Pt", "Pt", "Pt", "Pt", "Pt", "Pt", "Pt", "P", "P", "P", "P", "Y", "Y", "Y", "Y", "Y", "Pt", "Pt", "Pt", "Pt", "Pt", "Pt", "Pt", "Pt", "Pt", "Pt", "Pt", "Pt", "Pt", "Pt", "Pt", "Y", "Pt", "Y", "Pt", "Y", "Pt", "Y", "Pt", "Y", "Pt", "Pt", "Pt", "Pt", "Pt", "Pt", "Pt", "Pt", "Pt", "Pt", "Pt"], "cartesian_positions_angstrom": [[1.577, 4.753, -14.847], [-1.804, 2.236, -14.776], [-3.387, 11.368, -14.744], [-0.904, 8.066, -14.689], [-4.254, 5.59, -14.561], [-3.784, 8.453, -14.387], [-7.202, 6.041, -14.362], [2.037, 7.729, -14.348], [-1.402, 5.093, -14.301], [-4.611, 2.665, -14.178], [-7.06, 3.693, -12.67], [2.067, 4.925, -12.678], [-1.448, 2.159, -12.56], [-0.606, 8.434, -12.479], [-3.973, 5.387, -12.3], [-4.538, 10.515, -12.146], [0.236, 6.342, -12.124], [0.408, 3.442, -12.004], [-5.348, 3.761, -11.094], [-2.312, 9.66, -10.846], [-5.712, 6.71, -10.766], [-0.067, 0.711, -10.673], [-3.18, 2.277, -10.604], [-1.903, 5.927, -10.591], [2.074, 6.308, -10.088], [-6.24, 4.454, -8.948], [1.99, 8.564, -8.9], [-2.114, 4.011, -8.902], [-2.145, 8.029, -8.919], [-6.179, 8.339, -8.795], [-0.11, 8.341, -7.393], [-4.175, 4.245, -7.404], [-4.118, 8.325, -7.342], [0.009, 0.004, -7.368], [-0.019, 4.106, -7.434], [-4.199, 2.103, -5.946], [-4.17, 6.266, -5.861], [-4.164, 10.44, -5.923], [0.004, 2.075, -5.891], [0.007, 6.226, -5.947], [2.087, 6.262, -4.428], [-2.087, 2.087, -4.428], [-2.087, 6.262, -4.428], [-2.087, 10.436, -4.428], [-6.262, 6.262, -4.428], [2.087, 8.349, -2.952], [-2.087, 4.174, -2.952], [-2.087, 8.349, -2.952], [-6.262, 4.174, -2.952], [2.087, 4.174, -2.952], [-4.174, 8.349, -1.476], [0.0, 0.0, -1.476], [0.0, 4.174, -1.476], [0.0, 8.349, -1.476], [-4.174, 4.174, -1.476], [-4.174, 10.436, 0.0], [0.0, 2.087, 0.0], [0.0, 6.262, 0.0], [-4.174, 2.087, 0.0], [-4.174, 6.262, 0.0], [-2.087, 6.262, 1.476], [-2.087, 10.436, 1.476], [-6.262, 6.262, 1.476], [2.087, 6.262, 1.476], [-2.087, 2.087, 1.476], [-2.087, 8.349, 2.952], [-6.262, 4.174, 2.952], [2.087, 4.174, 2.952], [2.087, 8.349, 2.952], [-2.087, 4.174, 2.952], [0.0, 4.174, 4.428], [0.0, 8.349, 4.428], [-4.174, 4.174, 4.428], [-4.174, 8.349, 4.428], [0.0, 0.0, 4.428], [-0.004, 6.269, 5.909], [-4.213, 2.093, 5.942], [-4.155, 6.249, 5.912], [-4.218, 10.414, 5.918], [0.063, 2.101, 5.879], [-6.224, 6.18, 7.4], [2.045, 6.302, 7.43], [-2.038, 2.157, 7.291], [-2.074, 6.297, 7.376], [-2.167, 10.405, 7.423], [2.208, 8.465, 8.758], [2.026, 4.117, 8.821], [-6.327, 4.121, 8.924], [-2.088, 4.229, 8.933], [-2.153, 8.279, 9.013], [0.114, 9.088, 10.138], [0.055, 3.653, 10.367], [-4.273, 3.553, 10.352], [-4.406, 8.531, 10.459], [-0.017, 0.132, 10.54], [-2.068, 6.125, 11.159], [1.067, 6.745, 11.269], [-5.127, 10.591, 12.026], [-0.379, 2.038, 12.448], [-4.679, 6.758, 12.479], [-2.793, 8.864, 12.681], [-6.392, 4.692, 12.77], [1.195, 8.618, 12.753], [0.302, 5.178, 12.793], [-3.722, 4.326, 12.819], [1.56, 3.234, 13.155], [-2.506, 2.507, 13.111], [-3.252, 11.083, 13.281], [-0.892, 7.593, 13.344], [-0.855, 10.418, 14.906], [-4.198, 7.91, 15.084], [-1.719, 4.666, 15.049], [1.65, 6.98, 15.109], [-7.594, 5.304, 15.228], [-2.117, 1.662, 15.23], [1.193, 4.07, 15.273], [-4.65, 5.011, 15.252], [-3.795, 10.798, 15.459], [-1.282, 7.51, 15.551], [-0.519, 2.888, 17.188], [-3.39, 3.318, 17.144], [-3.009, 6.2, 17.22], [-5.899, 6.65, 17.195], [-5.505, 9.536, 17.221], [-0.012, 5.739, 17.226], [0.428, 8.804, 17.21], [-2.534, 9.176, 17.269], [-6.231, 3.711, 17.221], [3.225, 8.31, 17.222], [-1.723, 4.536, 19.248], [-2.122, 1.627, 19.264], [-4.242, 7.892, 19.246], [-4.65, 4.979, 19.241], [1.62, 7.045, 19.266], [1.19, 4.121, 19.258], [-0.856, 10.409, 19.262], [-1.289, 7.47, 19.243], [-7.57, 5.397, 19.218], [-3.8, 10.82, 19.236], [-0.43, 2.878, 21.33], [-3.372, 3.305, 21.273], [-3.001, 6.23, 21.24], [-5.948, 6.66, 21.291], [-5.47, 9.537, 21.311], [-0.017, 5.758, 21.298], [0.401, 8.751, 21.272], [-2.588, 9.162, 21.269], [-6.34, 3.728, 21.252], [3.334, 8.291, 21.284]]}, "structure_relaxed_in_r2scan": {"lattice_angstrom": [[4.174, 8.349, 0.0], [-8.349, 4.174, 0.0], [-2.941, 2.764, 37.813]], "species": ["Pt", "Pt", "Pt", "Pt", "Pt", "Y", "Y", "Y", "Y", "Y", "P", "P", "P", "P", "P", "Pt", "Pt", "Pt", "Pt", "In", "In", "Y", "In", "In", "In", "P", "P", "P", "P", "P", "In", "In", "In", "In", "In", "P", "P", "P", "P", "P", "In", "In", "In", "In", "In", "P", "P", "P", "P", "P", "In", "In", "In", "In", "In", "P", "P", "P", "P", "P", "In", "In", "In", "In", "In", "P", "P", "P", "P", "P", "In", "In", "In", "In", "In", "P", "P", "P", "P", "P", "In", "In", "In", "In", "In", "P", "P", "P", "P", "P", "In", "In", "In", "In", "In", "Y", "P", "Pt", "Pt", "Pt", "Pt", "Pt", "Pt", "Pt", "Pt", "P", "P", "P", "P", "Y", "Y", "Y", "Y", "Y", "Pt", "Pt", "Pt", "Pt", "Pt", "Pt", "Pt", "Pt", "Pt", "Pt", "Pt", "Pt", "Pt", "Pt", "Pt", "Y", "Pt", "Y", "Pt", "Y", "Pt", "Y", "Pt", "Y", "Pt", "Pt", "Pt", "Pt", "Pt", "Pt", "Pt", "Pt", "Pt", "Pt", "Pt"], "cartesian_positions_angstrom": [[1.634, 4.724, -14.922], [-1.785, 2.189, -14.744], [-3.358, 11.364, -14.751], [-0.879, 8.04, -14.671], [-4.22, 5.573, -14.539], [-3.774, 8.448, -14.435], [-7.162, 6.026, -14.407], [2.056, 7.674, -14.449], [-1.342, 5.061, -14.392], [-4.619, 2.67, -14.257], [-7.102, 3.67, -12.677], [2.029, 4.927, -12.75], [-1.471, 2.235, -12.549], [-0.834, 8.36, -12.472], [-3.972, 5.436, -12.288], [-4.56, 10.463, -12.17], [0.235, 6.36, -12.147], [0.405, 3.446, -12.027], [-5.354, 3.84, -11.128], [-2.365, 9.726, -10.786], [-5.733, 6.769, -10.79], [-0.088, 0.714, -10.688], [-3.202, 2.277, -10.594], [-1.889, 5.939, -10.59], [2.051, 6.31, -10.115], [-6.239, 4.463, -8.974], [2.006, 8.564, -8.892], [-2.114, 4.023, -8.902], [-2.122, 8.046, -8.914], [-6.174, 8.351, -8.775], [-0.081, 8.341, -7.379], [-4.181, 4.234, -7.408], [-4.106, 8.33, -7.34], [0.02, 0.005, -7.376], [-0.022, 4.106, -7.437], [-4.197, 2.108, -5.931], [-4.173, 6.261, -5.863], [-4.162, 10.444, -5.912], [0.004, 2.076, -5.891], [0.006, 6.222, -5.937], [2.087, 6.262, -4.428], [-2.087, 2.087, -4.428], [-2.087, 6.262, -4.428], [-2.087, 10.436, -4.428], [-6.262, 6.262, -4.428], [2.087, 8.349, -2.952], [-2.087, 4.174, -2.952], [-2.087, 8.349, -2.952], [-6.262, 4.174, -2.952], [2.087, 4.174, -2.952], [-4.174, 8.349, -1.476], [0.0, 0.0, -1.476], [0.0, 4.174, -1.476], [0.0, 8.349, -1.476], [-4.174, 4.174, -1.476], [-4.174, 10.436, 0.0], [0.0, 2.087, 0.0], [0.0, 6.262, 0.0], [-4.174, 2.087, 0.0], [-4.174, 6.262, 0.0], [-2.087, 6.262, 1.476], [-2.087, 10.436, 1.476], [-6.262, 6.262, 1.476], [2.087, 6.262, 1.476], [-2.087, 2.087, 1.476], [-2.087, 8.349, 2.952], [-6.262, 4.174, 2.952], [2.087, 4.174, 2.952], [2.087, 8.349, 2.952], [-2.087, 4.174, 2.952], [0.0, 4.174, 4.428], [0.0, 8.349, 4.428], [-4.174, 4.174, 4.428], [-4.174, 8.349, 4.428], [0.0, 0.0, 4.428], [0.005, 6.268, 5.895], [-4.209, 2.096, 5.938], [-4.153, 6.252, 5.911], [-4.201, 10.416, 5.907], [0.065, 2.1, 5.867], [-6.224, 6.194, 7.399], [2.061, 6.305, 7.407], [-2.029, 2.16, 7.294], [-2.06, 6.29, 7.376], [-2.16, 10.407, 7.434], [2.218, 8.458, 8.742], [2.014, 4.138, 8.817], [-6.304, 4.138, 8.922], [-2.042, 4.225, 8.928], [-2.148, 8.275, 9.004], [0.114, 9.095, 10.13], [0.07, 3.707, 10.433], [-4.221, 3.576, 10.325], [-4.42, 8.472, 10.464], [-0.004, 0.158, 10.504], [-2.103, 6.15, 11.156], [1.14, 6.794, 11.249], [-5.059, 10.605, 11.958], [-0.278, 1.995, 12.47], [-4.778, 6.702, 12.474], [-2.782, 8.852, 12.663], [-6.323, 4.564, 12.88], [1.076, 8.634, 12.787], [0.269, 5.307, 12.812], [-3.629, 4.298, 12.813], [1.531, 3.377, 13.171], [-2.398, 2.472, 13.073], [-3.277, 11.032, 13.335], [-0.96, 7.577, 13.416], [-0.865, 10.4, 14.967], [-4.213, 7.885, 15.061], [-1.724, 4.648, 15.113], [1.641, 7.012, 15.147], [-7.577, 5.319, 15.243], [-2.115, 1.642, 15.19], [1.177, 4.109, 15.288], [-4.646, 4.995, 15.194], [-3.81, 10.779, 15.485], [-1.31, 7.489, 15.603], [-0.54, 2.875, 17.179], [-3.404, 3.318, 17.143], [-3.057, 6.189, 17.219], [-5.902, 6.65, 17.182], [-5.517, 9.523, 17.218], [-0.01, 5.744, 17.254], [0.442, 8.807, 17.209], [-2.565, 9.167, 17.276], [-6.23, 3.729, 17.21], [3.23, 8.323, 17.226], [-1.735, 4.547, 19.241], [-2.122, 1.647, 19.259], [-4.25, 7.891, 19.251], [-4.661, 4.983, 19.244], [1.625, 7.05, 19.261], [1.182, 4.109, 19.249], [-0.871, 10.416, 19.249], [-1.289, 7.484, 19.221], [-7.568, 5.4, 19.22], [-3.805, 10.832, 19.205], [-0.446, 2.88, 21.312], [-3.394, 3.325, 21.265], [-3.023, 6.211, 21.238], [-5.954, 6.652, 21.295], [-5.481, 9.534, 21.299], [-0.019, 5.742, 21.27], [0.412, 8.763, 21.241], [-2.618, 9.175, 21.233], [-6.365, 3.718, 21.253], [3.33, 8.295, 21.269]]}}], "notes_on_the_results": {"notes": ["in cells 1 and 2 the two interfaces together are rich in the semiconductor's anions, as the search could choose among a face's endings and add atoms; a real contact with fewer to draw on could have another barrier", "in all of its cells the two crystals have mixed, so the interface isn't abrupt: the barrier there is that of the mixed layer found, and not of the contact's own crystal and face, and the interface energy includes the heat of that reaction, as far as this thin cell and short search let it go", "the search could add or remove atoms at the chemical potentials given, as if from a reservoir, and the interface energy includes what that gained; had the two crystals been their only source, with pure elements left over, the same cells would give 0.19 J/m², or less if those elements reacted in turn"]}, "run_times": ["structure search with the learned potential PET-MAD, 3 runs (124 to 149 atoms): 488 to 581 s each on 16 vCPUs (Intel Xeon).", "r²SCAN relaxation in our DFT code, 2 runs (124 to 149 atoms): 89 to 185 s each on 16 vCPUs (AMD EPYC).", "r²SCAN single point in our DFT code (124 atoms): 1,095 s on 16 vCPUs (Intel Xeon).", "r²SCAN single point in our DFT code (149 atoms): 118 s on 60 vCPUs (AMD EPYC)."]}